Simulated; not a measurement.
{"formula": "AuSn2", "space_group": "I4/mcm", "property": "optical response and colour of a metal", "method": {"name": "r²SCAN", "program": "dft", "known_error": "In our tests on 21 metals, its reflectance near 633 nm missed the measured one by 4 percentage points in the median, but by 19 to 28 in copper, TiN and AuAl₂, and in an earlier test by 38 in VN."}, "notes": ["The spectrum is that of independent particles, without local fields or spin–orbit coupling. The free electrons' damping isn't calculated, but taken as 0.1 eV. The transitions between bands are smeared by 0.1 eV, and their lifetimes, which would smooth peaks and dips, are left out.", "A reflectance is a flat surface's at normal incidence, and the colour is that of its mirror reflection in daylight. They and ε are means over polarisations. The film is free-standing and has that mean ε, and the sunlight is AM1.5G. The sphere is far smaller than the wavelength, and a value for a range is a mean over photon energy.", "r²SCAN puts the filled d bands of Au too high, so any transitions from them begin too low, in a true metal by some tenths of an eV.", "The lowest plasmon is taken as the first energy at which ε₁ rises through zero with an ε₂ under 2, or under 5 if that zero is sharp. The strongest peak of energy loss can lie far higher. Over 8 eV ε₁ often grazes zero, so the plasmon can be many eV wide, and another zero could have counted. Its energy hasn't been tested against measurement.", "The remaining notes are on the crystal's structure and ground state.", "r²SCAN puts grey tin, the reference for Sn, about 0.1 eV per atom too far below white tin, the metal (against the real difference in Mehl et al., arXiv:2010.07168). So a metal's formation energy can be about 0.1 eV too high for each Sn atom, as our fit to measured intermetallics also finds, with a wide scatter. That changes its energy above the hull only where elemental Sn is a competing phase."], "values": {"unscreened_plasma_energy_of_free_electrons_eV": 6.94, "polarisation_of_plasmon_and_onset": "none, as they are those of the mean ε", "lowest_plasmon_eV": 12.49, "interband_onset_eV": null, "reflectance_percent": {"450 nm": 79, "550 nm": 77, "633 nm": 77, "650 nm": 77}, "permittivity_at_633_nm": {"ε1": -28, "ε2": 32}, "interband_ε2": {"0.5 eV": 85, "0.75 eV": 80, "1 eV": 67, "1.25 eV": 53, "1.5 eV": 49, "2 eV": 30, "3 eV": 11, "5 eV": 3.3}, "plasmonic_quality_−ε1/ε2_at_633_nm": 0.86, "colour_CIELAB": {"L*": 90, "a*": 0, "b*": -1, "C*": 1}, "sunlight_absorbed_by_an_opaque_piece_percent": 22, "daylight_through_a_10_nm_film_percent": 12, "width_of_hyperbolic_range_eV": 0.0, "absorption_of_a_small_sphere_in_water_um2_per_um3": {"400 to 700 nm": 7.1, "700 to 1350 nm": 2.3}, "mean_interband_ε2_from_800_to_2500_nm": 66}, "structure": {"cell": {"a": 6.607, "c": 6.584}, "sites": [["Au", "4a", 0, 0, 0.25], ["Sn", "8h", 0.1634, 0.6634, 0]], "relaxed_in": "r²SCAN", "starting_structure": "a guess, made by putting other elements into another crystal's structure, and relaxing or resizing it with learned potentials"}, "ground_state": {"method": "r²SCAN", "program": "dft", "energy_above_hull_meV_per_atom": 139, "magnetic_order": "none"}, "notes_on_the_results": {"notes": ["The free electrons' plasma energy is 6.94 eV (6.9 across c and 7.0 along c). With the transitions between bands, the lowest plasmon lies at 12.49 eV, where the mean ε₁ rises through zero and ε₂, with the free electrons' part, is 0.67.", "The mean ε₂ of the transitions between bands is already over 1 at 0.3 eV, the lowest energy that is looked at, so no onset is given. A clear window, in which it stays under 1 just above the plasmon, is looked for only where the plasmon lies under 5 eV.", "At 633 nm, depending on the polarisation, it reflects 80% across c and 72% along c, a contrast of 8 points.", "The absorption of a small sphere of it in water has no strong, clear peak between 0.5 and 5 eV, but rises to 144 μm² per μm³ by 5 eV. The sphere's plasmon needs ε₁ near −3.5 and a small ε₂.", "The remaining notes are on the crystal's structure and ground state.", "Another structure of this formula, a measured one (COD 7209398) in space group Pbca, lies 131 meV per atom below the crystal."]}, "run_times": {"this_property": ["r²SCAN single point with independent-particle optics (6 atoms, 8×8×8 k-mesh, 91 bands, k·p interpolation between the k-points): 98 s on 4 vCPUs (Intel Xeon)."]}}